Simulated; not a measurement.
{"formula": "MoN", "space_group": "P-6m2", "property": "a calculation that gave no result", "of": {"calculation": "a search for hops in a learned potential", "settings": {"ion": "N", "by": "interstitial"}}, "method": {"name": "a search for hops in a learned potential, for the crystal as relaxed in r²SCAN", "program": "UPET 0.3.1, and the DFT code"}, "caution": "The crystal's structure or ground state is in some doubt; see the notes after the results.", "structure": {"cell": {"a": 2.862, "c": 2.84}, "sites": [["Mo", "1a", 0, 0, 0], ["N", "1d", "1/3", "2/3", 0.5]], "relaxed_in": "r²SCAN", "starting_structure": "a calculated one from the Open Quantum Materials Database"}, "ground_state": {"method": "r²SCAN", "program": "dft", "energy_above_hull_meV_per_atom": 140, "magnetic_order": "none"}, "notes_on_the_results": {"notes": ["No barrier is given for interstitial N, since the search in the learned potential failed to reach the saddle of a hop that may decide the barrier, and a second search, in PET-OMat, gave no sound path either. So DFT had no sound path to calculate. The search ran in the learned potential PET-MAD, in a supercell of 54 atoms that repeats every 8.5 Å, with the crystal's lattice held. The interstitial and its saddles were then relaxed again in a cell of 324 atoms (14.9 Å), whose energies are given. The interstitial can rest in several forms. Form A is at (0.33, 0.67, 0.27), with 3 Mo at 1.99 Å and 1 N at 1.30 Å. Form B, which is 1.31 eV higher, is at (0.08, 0.46, 0.50), with 4 Mo at 2.01 to 2.22 Å and 1 N at 1.33 Å. Form C, which is 1.20 eV higher, is at (0.67, 0.33, 0.00), with 3 Mo at 1.81 Å and 6 N at 2.39 Å. Form D, which is 1.84 eV higher, is at (0.67, 0.33, 0.50), with 6 Mo at 2.14 to 2.23 Å and 3 N at 2.08 to 2.11 Å. Energies are counted from the interstitial's lowest form. The interstitial's lowest hops are one from form B to form B, of 0.68 Å, with its saddle at 1.54 eV; one from form C to form D, of 1.34 Å along c, at 1.98 eV; one from form A to form A, of 2.19 Å along c, at 3.00 eV. Of 12 candidate hops, 3 were followed to a saddle. As the potential relaxes them, without DFT, the hops that it followed to a saddle cross the crystal along c at 1.98 eV, which is at best an upper limit. That figure doesn't count as a value. As the potential relaxes it, a form of the interstitial has equivalent places 0.5 Å apart, which the search counts as one. No saddle was sought for the step between them, so if the path needs that step, the barrier may be higher. Halfway along, and roughly relaxed by the potential in the smaller cell, one hop whose saddle wasn't reached lies at 1.71 eV. The search broke down there, so that is no result. Its band had its highest image at 14.18 eV when given up, which is no result either. The search was then repeated with PET-OMat as the potential. As the potential relaxes them, without DFT, the hops that it followed to a saddle cross the crystal along c at 1.72 eV, which is at best an upper limit. That figure doesn't count as a value. As the potential relaxes it, a form of the interstitial has equivalent places 0.5 Å apart, which the search counts as one. No saddle was sought for the step between them, so if the path needs that step, the barrier may be higher. Halfway along, and roughly relaxed by the potential in the smaller cell, one hop whose saddle wasn't reached lies at 1.69 eV. The search broke down there, so that is no result. Every barrier, place, length and energy here, but the perfect crystal's, comes from structures that the learned potential relaxed and DFT didn't. Fixed settings of the search for hops, unless a run says otherwise: BFGS relaxes the defect's forms to 0.015 eV/Å or for 150 steps, whichever comes first. Each hop is first relaxed halfway along, in up to 5 of the roomiest ways past the atoms in between. Only hops that may bear on a barrier, and a few more, get a band, by one of those ways. Another way gets one only if its middle lies below that band's top, so a lower way can be missed. A band starts with 5 to 9 images between its ends, and has springs of 1 eV/Å² and the improved tangent. FIRE moves it to 0.3 eV/Å or for 25 steps, and then, with its top image climbing and looser limits for the others, to 0.04 eV/Å or for 80 steps. A band that passes a resting place is split there. A top image that hasn't settled is then moved on its own, by BFGS. A hop is given up if its ends relax to other places, if over 0.12 eV/Å is left on its top image, or if an atom jumps over 2.2 Å between images. In a larger cell BFGS relaxes each form and saddle to 0.01 eV/Å or for 110 steps, with a saddle kept from moving along its band. Any band still running 120 minutes into the search is stopped, and so is any relaxation at 180 minutes. Within one search, any second potential only recalculates the energies, with no atom moved, and its figures aren't given here.", "The remaining notes are on the crystal's structure and ground state.", "Another structure of this formula, a measured one (COD 1532798) in space group P6_3mc, lies 107 meV per atom below the crystal."]}, "run_times": {"this_calculation": ["The learned potential PET-MAD, relaxations and nudged elastic bands for an interstitial's hops, then single points of the smaller cell in PET-OMat (55 atoms, at least 3 paths, minima and saddles relaxed again with 325 atoms): 38 min on 16 vCPUs (AMD EPYC).", "The learned potential PET-OMat, relaxations and nudged elastic bands for an interstitial's hops, then single points of the smaller cell in PET-MAD (55 atoms, at least 3 paths, minima and saddles relaxed again with 325 atoms): 25 min on 16 vCPUs (Intel Xeon).", "Together these used 17 vCPU-hours."]}}